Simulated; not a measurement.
{"formula": "Hf4Mn3Co", "space_group": "P2/m", "property": "altermagnetism and spin splitting", "method": {"name": "r²SCAN", "program": "dft", "known_error": "Its classing of a given order agreed with a second analysis for all 137 antiferromagnets in our tests, so it is as sure as the calculated order and structure."}, "notes": ["These values belong to the calculated collinear order, which may well not be the real one, and another order would have others.", "The values leave out spin–orbit coupling.", "The remaining notes are on the crystal's structure and ground state.", "r²SCAN puts the magnetic metals Cr, Fe and Co too low in energy beside many of their compounds, so one that has been made can seem unstable, most of all where that element is among its competing phases.", "r²SCAN can give a metal moments that are too large, or that the real one lacks, and can choose the wrong order.", "r²SCAN's large moments on Mn made several metals' volumes over 5% too large in our tests."], "caution": "The crystal's structure or ground state is in some doubt; see the notes after the results.", "structure": {"cell": {"a": 4.752, "b": 3.116, "c": 9.403, "beta": 96.22}, "sites": [["Hf", "1a", 0, 0, 0], ["Hf", "1c", 0, 0, 0.5], ["Hf", "2m", 0.4595, 0, 0.2617], ["Mn", "1e", 0.5, 0.5, 0], ["Mn", "2n", 0.0715, 0.5, 0.7599], ["Co", "1h", 0.5, 0.5, 0.5]], "relaxed_in": "r²SCAN", "starting_structure": "a calculated one from the Alexandria database"}, "values": {"is_altermagnet": false, "largest_spin_moment_within_a_sphere_μB": 3.41}, "ground_state": {"method": "r²SCAN", "program": "dft", "energy_above_hull_meV_per_atom": 111, "magnetic_order": "antiferromagnetic", "kind_of_order_is_decided_in_this_method": false}, "notes_on_the_results": {"notes": ["In the calculated order, spins are parallel out to 3.12 Å, and opposed in all of the Co–Mn2 pairs at 3.35 Å and in none at 3.45 Å. An element's sites are numbered as they come in the structure. The real crystal's pattern can be another.", "It isn't an altermagnet, since a translation takes one spin's atoms to the other's, which makes the two spins' bands the same at every k-point. None of the orders that were searched is one.", "The remaining notes are on the crystal's structure and ground state.", "The crystal's relaxation began in space group Pmmm with 8 atoms in the primitive cell, and didn't keep that symmetry.", "The magnetic order is undecided, since the lowest states are too close to rank with confidence.", "Against the structure on which the magnetic orders were first compared, the lowest one's relaxation strains the crystal by up to 7.7% and shifts atoms by up to 0.33 Å."]}}